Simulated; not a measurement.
{"formula": "Rh2PdSi2", "space_group": "P4/mbm", "property": "band gap", "method": {"name": "HSE06, without phonons or spin–orbit coupling", "program": "dft", "known_error": "In our tests HSE06 closed several narrow gaps, of up to 0.3 eV, and an optical one of 0.75 eV. A zero can also be false where the real crystal has a lower symmetry."}, "values": {"band_gap_eV": 0.0}, "structure": {"cell": {"a": 6.922, "c": 2.787}, "sites": [["Rh", "4g", 0.1439, 0.6439, 0], ["Pd", "2b", 0, 0, 0.5], ["Si", "4h", 0.348, 0.848, 0.5]], "relaxed_in": "r²SCAN", "starting_structure": "a calculated one from the Alexandria database"}, "ground_state": {"method": "r²SCAN", "program": "dft", "energy_above_hull_meV_per_atom": 58, "band_gap_eV": 0.0, "magnetic_order": "none"}, "run_times": {"this_property": ["HSE06 single point with band energies (10 atoms, 108 k-points, bands at 10 k-points): 19 s on 16 vCPUs (AMD EPYC)."]}}